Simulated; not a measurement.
{"formula": "InGaTeO6", "space_group": "P-31c", "property": "spin–orbit splittings at the band edges", "method": {"name": "r²SCAN with spin–orbit coupling", "program": "dft", "known_error": "In our tests on 11 semiconductors with no atom heavier than tellurium, r²SCAN's split-off energies were typically 5% under the measured ones (in Carrier and Wei, arXiv:cond-mat/0403409), while its gaps are usually too narrow, and its spin splittings have had only one test against measurement (Sakano et al., arXiv:1205.3005)."}, "notes": ["The bands, and so the gap, were made self-consistent with spin–orbit coupling, with no atom moved.", "The crystal has an inversion, which with time reversal keeps every level twofold, so no band's spins are split.", "Coordinates of k are in the reciprocal axes of the conventional cell.", "The remaining notes are on the crystal's structure and ground state.", "The gap of an oxide of Zn, Cd, In or tetravalent Sn in r²SCAN is often half the real one."], "structure": {"cell": {"a": 5.081, "c": 9.195}, "sites": [["In", "2b", 0, 0, 0], ["Ga", "2c", "1/3", "2/3", 0.25], ["Te", "2d", "2/3", "1/3", 0.25], ["O", "12i", 0.0073, 0.36, 0.6351]], "relaxed_in": "r²SCAN", "starting_structure": "a calculated one from the Alexandria database"}, "values": {"r²SCAN_gap_without_the_coupling_eV": 2.28, "r²SCAN_gap_with_the_coupling_eV": 2.29, "valence_top_at": "near k = (0.63, −0.29, 0.38)", "conduction_bottom_at": "Γ", "valence_spin_splitting_meV": 0, "valence_spin_splitting_coefficient_α_eV_Å": 0, "conduction_spin_splitting_meV": 0, "conduction_spin_splitting_coefficient_α_eV_Å": 0}, "ground_state": {"method": "r²SCAN", "program": "dft", "energy_above_hull_meV_per_atom": 14, "magnetic_order": "none"}, "notes_on_the_results": {"notes": ["Without the coupling, neither edge is a threefold level that lies clear of the other bands, so no split-off energy is given."]}, "run_times": {"this_property": ["r²SCAN+SOC single point with band energies (18 atoms, 48 k-points, with a search for the band edges over many further k-points): 13 s on 16 vCPUs (AMD EPYC)."]}}